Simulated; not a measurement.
{"formula": "AlTaO4", "space_group": "Pbcn", "property": "vacancy", "of": {"defect": "O vacancy", "site": ["O", "8d", 0.2261, 0.1873, 0.081], "charge": 0}, "method": {"name": "r²SCAN supercell, relaxed in a fixed cell", "program": "dft", "known_error": "In 25 pure metals the vacancy's energy was 0.3 eV from the measured one on average and up to 1.1 eV off, and O's in twelve oxides 0.8 eV and up to 1.9; no alloy or metallic compound was checked, and of magnetic compounds only two oxides, whose O vacancies were 0.3 and 0.9 eV too high."}, "notes": ["It is in a supercell of 120 atoms that repeats every 10.1 Å.", "In the compound the chemical potential of O is at most its element's, and wherever it is lower, the vacancy costs less by as much.", "Only the neutral defect was calculated, though in a crystal with a gap a charged one may cost less.", "An element's sites are numbered in the order in which the structure lists them.", "The values leave out spin–orbit coupling.", "The remaining notes are on the crystal's structure and ground state.", "In a wide-gap oxide of Ti, V, Nb, Ta, Mo or W, the gap in r²SCAN is typically 0 to 15% below the measured edge of absorption, by our tests."], "values": {"formation_energy_with_its_atom_put_in_its_element_eV": 7.01, "the_same_with_no_atom_moved_eV": 7.08, "element_as": "O₂ molecules", "change_of_net_moment_muB": 0.0}, "structure": {"cell": {"a": 4.473, "b": 11.287, "c": 4.758}, "sites": [["Al", "4c", 0, 0.0652, 0.25], ["Ta", "4c", 0, 0.3319, 0.25], ["O", "8d", 0.2261, 0.1873, 0.081], ["O", "8d", 0.2329, 0.0574, 0.577]], "relaxed_in": "r²SCAN", "starting_structure": "a measured one from the Crystallography Open Database"}, "ground_state": {"method": "r²SCAN", "program": "dft", "energy_above_hull_meV_per_atom": 0, "magnetic_order": "none"}, "notes_on_the_results": {"notes": ["Of the sites that DFT relaxed, the cheapest is O1.", "Relaxing moves the nearest atoms: 1 Al by 0.06 Å inwards; 2 Ta by 0.02 Å outwards on average.", "The crystal's gap in r²SCAN is 3.90 eV, and the vacancy leaves 2.0 electrons in it, about 2.7 eV above the valence band.", "A learned potential (PET-OMat) gave DFT its first guesses, and found no other low minimum by pushing the atoms around this vacancy. Also relaxed: O2, 0.22 eV higher (its largest move is Ta's 0.08 Å and its highest filled level lies about 2.5 eV above the valence band)."]}, "run_times": {"this_property": ["The learned potential PET-OMat, relaxations of a supercell with a vacancy (119 atoms, 2 defect positions): 72 s on 16 vCPUs (Intel Xeon).", "r²SCAN relaxation in a fixed cell, 3 runs (8 k-points): from 3.0 min (120 atoms, 4 steps) to 12 min (119 atoms, 10 steps) on 16 vCPUs, summing to 21 min.", "r²SCAN single point, 7 runs (119 atoms): from 36 s (8 k-points) to 8.0 min (8 k-points, spin-polarised) on 16 vCPUs, summing to 21 min.", "r²SCAN single point, 2 runs (24 atoms): 5 s (40 k-points) and 9 s (90 k-points) on 4 vCPUs (AMD EPYC).", "Together these used 12 vCPU-hours.", "Its runs, timed or not, include those on the perfect crystal, but not any shared ones behind its element's energy."]}}